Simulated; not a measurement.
{"material": "amorphous Si₅₆H₃₅O₉ at 1.844 g/cm³", "family": "covalent amorphous films", "design": {"base": "Si", "second": "H", "second_percent": 35, "third": "O", "third_percent": 9, "fourth": null, "fourth_percent": 0, "packing": 85}, "nominal_atomic_percent": {"H": 35.0, "O": 9.0, "Si": 56.0}, "method": "One cell of this glass, which learned potentials quenched from the melt and DFT then relaxed. One cell's values scatter about the glass's. Springs hindered gas molecules from forming while it was hot, and O from bonding to C or H. The density is an input. So fast a quench leaves far more dangling bonds than a real film has, and the composition may really crystallise or unmix. VASP then calculated the cells in r²SCAN+rVV10 at one k-point, without spin. A cell counts as relaxed if no force is over 0.15 eV/Å. A learned potential proposes how the ions follow a strain or a field, and directions in which it slides are pinned. That can leave one cell's modulus a fifth too high. The moduli are Voigt's averages, an upper bound. Neighbours are counted within 0.4 Å of the sum of their covalent radii but not across four-membered rings, and their means are over the atoms other than hydrogen. The mean bond length averages each kind of bond's median, and leaves out bonds to hydrogen. The formation energy is from the elements' crystals and molecules, whose runs had their own cutoff and k-meshes, with no correction. The electrons' responses are plain r²SCAN's. The spectrum is of independent electrons on a finer mesh, with the empty bands raised by HSE06's shift. The index is at 633 nm, from ε∞ in a finite field, with that spectrum's dispersion. A defect's absorption can pull a cell's index below √ε∞.", "check_against_measurements": {"summary": "Against measurements on deposited films, at their measured densities, this method's mean error, and its root-mean-square error in a change, were: Young's modulus 15% high and 31% (9 cases, and 4 with no value); index 31% high and 76% (10 cases, and 7 with no value); dielectric constant κ 4% low and 23% (13 cases, and 1 with no value). Over amorphous materials of all sorts, they were 1% high and 2% for 50 bond lengths, and 1% high and 13% for 53 coordination numbers. The index did no better than predicting no change. No formation energy or thermal conductivity was compared.", "properties": {"Young's modulus": {"bar": "missed, with an error in a change of 31%, against a bar of 22% and 143% for predicting no change", "least_change_taken_as_resolved": "37%"}, "dielectric constant κ": {"bar": "missed, with an error in a change of 23%, against a bar of 15% and 40% for predicting no change", "least_change_taken_as_resolved": "27%"}, "mean bond length": {"bar": "missed, with an error in a change of 2.7% among films, against a bar of 2% and 22% for predicting no change", "least_change_taken_as_resolved": "4%"}, "mean coordination number": {"bar": "missed, with an error in a change of 13% (15% among films), against a bar of 10% and 69% for predicting no change", "least_change_taken_as_resolved": "17%"}}, "failed": {"refractive index": "an error in a change of 76%, against a bar of 3.5% and 18% for predicting no change"}}, "atoms_in_the_cell": {"H": 46, "O": 12, "Si": 74}, "density_g_per_cm3": 1.844, "youngs_modulus_gpa": 52.766, "mean_coordination": 3.721, "mean_bond_length_angstrom": 2.222, "formation_energy_ev_per_atom": -0.211, "pressure_gpa": 1.157, "static_dielectric_constant": 8.946, "refractive_index": 2.831, "bulk_modulus_gpa": 31.742, "shear_modulus_gpa": 21.573, "electronic_dielectric_constant": 6.927, "hse06_gap_between_levels_at_gamma_ev": 1.013, "failures": [], "structure_from_the_learned_potential": {"cubic_cell_side_angstrom": 12.778, "positions_angstrom": {"H": [[0.295, 9.895, 12.154], [0.246, 11.293, 10.191], [10.171, 2.901, 4.565], [8.348, 1.189, 8.096], [11.337, 1.943, 0.563], [4.397, 7.692, 7.948], [4.329, 4.473, 11.63], [1.568, 12.244, 12.246], [9.986, 10.728, 9.281], [3.694, 7.339, 2.096], [6.567, 5.788, 10.821], [0.908, 1.361, 4.834], [4.395, 5.408, 7.4], [10.312, 2.925, 11.029], [4.897, 4.255, 3.811], [0.627, 1.002, 9.919], [3.501, 7.99, 10.034], [5.02, 3.565, 0.826], [4.448, 10.141, 6.909], [0.224, 3.965, 9.029], [8.401, 0.592, 10.027], [4.171, 11.575, 4.329], [12.579, 12.414, 8.107], [12.755, 2.368, 11.631], [1.847, 9.517, 10.411], [0.711, 1.794, 7.65], [4.339, 10.467, 10.036], [1.812, 5.796, 0.649], [5.654, 6.025, 0.463], [4.552, 0.535, 11.87], [11.54, 11.978, 12.351], [2.379, 3.739, 7.685], [5.959, 2.255, 2.585], [9.081, 6.837, 11.085], [4.313, 9.686, 3.301], [0.571, 7.681, 1.054], [9.696, 8.707, 0.046], [6.797, 1.147, 11.702], [9.626, 11.695, 4.851], [11.848, 9.43, 1.365], [1.893, 9.558, 2.729], [7.955, 3.206, 4.688], [10.363, 4.702, 8.469], [12.003, 2.774, 6.029], [3.72, 12.694, 9.56], [8.932, 1.882, 5.949]], "O": [[2.713, 4.708, 5.4], [4.661, 2.491, 7.418], [6.433, 9.343, 9.281], [6.089, 1.413, 9.33], [8.265, 4.04, 10.126], [5.868, 4.08, 9.115], [6.502, 11.769, 10.362], [5.803, 9.715, 11.876], [2.214, 4.788, 10.368], [2.454, 2.79, 12.076], [3.823, 2.686, 9.894], [9.226, 0.201, 12.664]], "Si": [[1.748, 4.673, 6.728], [7.068, 5.028, 9.652], [5.584, 9.207, 3.913], [10.152, 6.687, 1.409], [10.197, 11.645, 0.122], [2.724, 11.924, 4.391], [8.998, 0.135, 3.117], [1.137, 1.665, 1.795], [7.806, 8.78, 8.51], [3.221, 6.967, 3.466], [9.221, 3.834, 11.475], [3.018, 12.515, 8.268], [2.255, 4.857, 3.799], [7.398, 6.54, 7.866], [5.753, 10.328, 10.374], [8.309, 9.839, 6.464], [4.408, 0.377, 0.565], [0.889, 2.967, 12.641], [8.368, 5.113, 2.067], [1.651, 10.352, 5.779], [10.15, 10.978, 2.384], [5.138, 2.659, 8.949], [9.058, 9.833, 12.085], [6.319, 12.103, 1.355], [12.079, 8.017, 1.76], [2.853, 2.727, 2.973], [2.633, 1.401, 4.896], [5.025, 7.18, 4.873], [10.603, 2.882, 1.453], [5.192, 6.608, 7.076], [1.757, 8.606, 4.163], [8.844, 6.059, 6.046], [0.442, 9.914, 10.682], [6.94, 8.564, 2.118], [4.15, 1.11, 6.651], [10.78, 5.469, 7.259], [9.835, 11.62, 6.343], [6.982, 0.546, 10.377], [6.85, 12.369, 3.672], [2.157, 12.541, 0.803], [0.492, 5.253, 0.206], [0.805, 5.212, 9.616], [6.43, 6.319, 1.7], [12.191, 6.326, 11.13], [6.901, 10.032, 0.315], [5.892, 5.366, 3.775], [0.851, 0.601, 8.512], [12.558, 0.981, 3.584], [12.196, 11.458, 3.443], [4.766, 2.397, 1.709], [9.22, 8.19, 5.104], [1.552, 11.138, 2.547], [10.465, 1.887, 3.53], [6.198, 0.213, 5.824], [8.158, 0.779, 1.034], [12.075, 10.781, 5.69], [12.324, 4.225, 6.035], [11.729, 8.332, 9.875], [9.617, 9.399, 9.876], [12.711, 5.19, 3.931], [12.532, 7.539, 4.001], [8.398, 3.139, 0.748], [11.402, 8.569, 5.712], [3.108, 10.273, 7.57], [8.394, 0.728, 6.7], [11.983, 7.463, 7.693], [6.509, 10.737, 5.344], [2.999, 8.191, 8.653], [8.004, 4.652, 4.368], [3.241, 3.713, 11.005], [10.013, 5.99, 11.897], [9.185, 8.665, 2.773], [1.386, 6.677, 7.879], [11.688, 4.904, 1.873]]}}, "structure_relaxed_by_dft": {"cubic_cell_side_angstrom": 12.778, "positions_angstrom": {"H": [[0.592, 10.173, 11.714], [0.463, 11.067, 9.436], [10.146, 2.841, 4.649], [8.318, 0.696, 8.19], [11.318, 1.88, 0.671], [4.404, 7.734, 8.072], [4.303, 4.47, 11.609], [1.527, 12.255, 12.309], [9.916, 10.725, 9.337], [3.763, 7.488, 2.119], [6.674, 5.869, 10.856], [0.351, 1.169, 4.817], [4.338, 5.443, 7.461], [10.286, 2.826, 10.948], [4.849, 4.279, 3.997], [0.698, 0.558, 10.009], [3.522, 7.975, 10.074], [4.997, 3.542, 0.825], [4.442, 10.012, 6.841], [0.115, 4.023, 9.004], [8.459, 0.638, 10.122], [4.056, 11.689, 4.301], [0.048, 0.191, 7.715], [12.73, 2.41, 11.712], [1.724, 9.134, 9.94], [1.204, 2.207, 8.352], [4.351, 10.523, 9.997], [1.816, 5.847, 0.746], [5.382, 6.031, 0.618], [4.511, 0.582, 11.902], [11.522, 11.861, 12.337], [2.461, 3.825, 7.678], [5.989, 2.28, 2.597], [9.096, 6.766, 11.163], [4.324, 9.784, 3.397], [0.862, 8.096, 1.049], [9.625, 8.605, 0.044], [6.755, 1.022, 11.787], [9.638, 11.499, 4.797], [11.759, 9.427, 1.264], [2.032, 9.711, 2.741], [7.81, 3.159, 4.728], [10.388, 4.66, 8.43], [12.103, 2.789, 5.95], [3.928, 12.665, 9.509], [9.041, 1.918, 6.297]], "O": [[2.738, 4.886, 5.398], [4.809, 2.539, 7.447], [6.4, 9.316, 9.261], [6.167, 1.474, 9.413], [8.283, 4.039, 10.068], [5.821, 4.129, 9.25], [6.577, 11.754, 10.28], [5.771, 9.751, 11.855], [2.166, 4.72, 10.349], [2.453, 2.777, 12.1], [3.824, 2.643, 9.904], [9.215, 0.136, 12.636]], "Si": [[1.787, 4.728, 6.723], [7.08, 5.064, 9.67], [5.596, 9.239, 3.956], [10.126, 6.577, 1.45], [10.166, 11.572, 0.105], [2.658, 12.17, 4.514], [8.99, 0.097, 3.072], [1.162, 1.698, 1.875], [7.767, 8.74, 8.504], [3.215, 7.048, 3.435], [9.244, 3.784, 11.4], [3.214, 12.557, 8.209], [2.301, 4.897, 3.778], [7.361, 6.513, 7.836], [5.759, 10.35, 10.341], [8.326, 9.766, 6.471], [4.394, 0.396, 0.601], [0.911, 2.986, 12.695], [8.276, 5.057, 1.992], [1.65, 10.445, 5.772], [10.102, 10.89, 2.366], [5.176, 2.679, 9.008], [9.004, 9.756, 12.113], [6.305, 12.089, 1.354], [12.202, 8.019, 1.516], [2.887, 2.7, 3.11], [2.532, 1.635, 5.196], [4.946, 7.256, 4.953], [10.542, 2.874, 1.467], [5.098, 6.676, 7.157], [1.747, 8.725, 4.1], [8.809, 5.986, 6.002], [0.411, 9.852, 10.279], [6.878, 8.5, 2.122], [4.318, 1.198, 6.584], [10.767, 5.415, 7.2], [9.862, 11.528, 6.287], [7.029, 0.539, 10.423], [6.878, 12.297, 3.657], [2.146, 12.571, 0.848], [0.505, 5.305, 0.271], [0.759, 5.207, 9.644], [6.288, 6.24, 1.779], [12.171, 6.324, 11.177], [6.848, 9.994, 0.324], [5.818, 5.406, 3.91], [1.11, 0.753, 8.592], [12.426, 0.932, 3.507], [12.116, 11.396, 3.4], [4.758, 2.41, 1.762], [9.195, 8.13, 5.074], [1.53, 11.274, 2.659], [10.359, 1.888, 3.538], [6.296, 0.23, 5.781], [8.159, 0.758, 1.006], [12.059, 10.736, 5.655], [12.38, 4.246, 5.986], [11.599, 8.25, 9.844], [9.54, 9.379, 9.894], [12.759, 5.235, 3.877], [12.545, 7.591, 3.839], [8.362, 3.108, 0.657], [11.4, 8.507, 5.62], [3.144, 10.29, 7.538], [8.473, 0.614, 6.727], [11.938, 7.426, 7.641], [6.545, 10.738, 5.405], [2.869, 8.285, 8.773], [7.935, 4.585, 4.319], [3.226, 3.684, 11.0], [10.036, 5.899, 11.958], [9.159, 8.583, 2.736], [1.35, 6.694, 7.924], [11.653, 4.885, 1.869]]}}, "run_times": ["melt and quenches on learned NEPs in LAMMPS, and an anneal on PET-MAD-S 1.6, 6 runs (130 to 132 atoms): 7,752 to 8,221 s each on 4 vCPUs (AMD EPYC).", "r²SCAN+rVV10 relaxation in VASP, 6 runs (130 to 132 atoms): 588 to 2,159 s each on 16 vCPUs (AMD EPYC, Intel Xeon).", "r²SCAN response to a field in VASP, 4 runs (131 to 132 atoms): 1,903 to 2,511 s each on 16 vCPUs (AMD EPYC, Intel Xeon).", "r²SCAN+rVV10 force constants in VASP, 4 runs (131 to 132 atoms): 1,107 to 1,960 s each on 16 vCPUs (AMD EPYC, Intel Xeon).", "r²SCAN+rVV10 elastic constants in VASP, 6 runs (130 to 132 atoms): 1,657 to 2,328 s each on 16 vCPUs (AMD EPYC, Intel Xeon).", "HSE06 levels in VASP, 4 runs (131 to 132 atoms): 111 to 185 s each on 16 vCPUs (AMD EPYC, Intel Xeon).", "r²SCAN optical spectrum in VASP, 4 runs (131 to 132 atoms): 762 to 970 s each on 16 vCPUs (AMD EPYC, Intel Xeon).", "r²SCAN response to a field in VASP (again, by damped steps, as the Born charges had missed their sum rule), 2 runs (131 to 132 atoms): 11,233 to 11,572 s each on 16 vCPUs (AMD EPYC)."]}